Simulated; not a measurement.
{"reaction": "[MoCl(OH)₃(H₂O)₂] + e⁻ ⇌ [MoCl(OH)₃(H₂O)₂]⁻", "what": "Reduction of Mo(IV) with 1 × chloride, at a net charge of 0, to Mo(III), with no proton", "ligand": {"name": "chloride", "as_a_neutral_molecule": "HCl", "SMILES_without_its_movable_protons,_and_with_its_donors_numbered": "[Cl-:1]"}, "about": "An equilibrium in water at 25 °C and infinite dilution, of the sort that decides what wet etches, cleans and polishes dissolve and keep in solution. A complex here has one central atom, and is given in its lowest form found, with whatever number of bound waters that has. Ions and ligands are crossed to fill series, so many of these species would really precipitate, polymerise or react further, or form too slowly to be seen, and none of that is considered.", "series": ["Reduction of M(IV) with 1 × chloride, at a net charge of 0, to M(III), with no proton", "Reduction of Mo(IV) with 1 × L, at a net charge of 0, to Mo(III), with no proton", "Reduction of Mo(IV) with n × chloride, at a net charge of 0, to Mo(III), with no proton", "Reduction of Mo(IV) with 1 × chloride, at a net charge of q, to Mo(III), with no proton"], "method": {"solvent": "There are two models of the water, both inside a continuum. The fuller one gives each solute 12 explicit outer waters, beyond any that are bound to its centre. The other has no outer waters. The continuum has no hydrogen bonds, and hydrates small or highly charged ions too weakly, so without outer waters a reaction that neutralises charge is often too favourable by many powers of ten.", "structures": "The learned potential OrbMol-v2, with a cheap continuum and corrections from DFT, searched the number of bound waters, the donors, the protons' places, the shape and the conformation. The lowest forms were then relaxed in B3LYP-D4 by PySCF, in C-PCM water with SMD's radii, with def2-SVP on H to F, def2-TZVP on heavier atoms (less the main groups' f functions), and diffuse functions on N, chalcogens and halogens. They were ranked by their free energy in ωB97M-V, the main method, less 8 kJ/mol for each bound water, which is our estimate of its gain from outer waters. The lowest was given outer waters, as were any close second and any likely form with one or two more bound waters, which may last only among outer ones. The lowest of those was then taken, by that method and the potential's vibrations, or by DFT's own where those were in doubt. It's used in every method. The model with no outer waters uses the form from which that cluster was begun, which needn't be its own lowest. Except under its clusters, a species is described below as it is with no outer waters.", "outer_waters": "The learned potential searched about 250 arrangements of the outer waters on that form, and B3LYP-D4 relaxed the whole of the likeliest cluster in which the solute keeps its protons and ligands. Its vibrations are from one-sided differences of DFT's forces, less the potential's estimate of their anharmonic error. A solute X has the chemical potential of X(H₂O)₁₂, less that of (H₂O)₁₂ at a twelfth of the liquid's concentration. One minimum so stands for the liquid's many arrangements. Bound waters may come off as it relaxes, which leaves more than 12 outer ones, and those further ones are subtracted at water's own chemical potential. The solute's conformation isn't searched again among the waters, so it may keep an inner hydrogen bond that they would really open. A free ligand, or an ion with only water's ligands, usually has the mean of two or three independent searches. Any CCSD(T) value with outer waters is ωB97M-V's, plus what CCSD(T) changes in the reaction without them, in which each proton is for this counted as H₃O⁺ less H₂O. There is none if a species has another form among the waters.", "free_energies": "All methods share the terms for nuclear motion: a rigid rotor with B3LYP-D4's unscaled harmonic vibrations, from differences of its forces, with Grimme's free-rotor entropy for modes under about 100 cm⁻¹. Small imaginary wavenumbers, which waters' nearly free turns often give, count as real. The terms include the spin's multiplicity and the symmetry number, which for a complex and its clusters is that of its donors on the nearest ideal polyhedron, halved if it's chiral and its ligand isn't. A linear complex has the whole molecule's, if that is larger. Other forms, conformers and orbital degeneracy aren't counted. Solutes are at 1 mol/L, and water is the pure liquid.", "stand_ins": "So it searched again, with a closed-shell element standing in for the centre, for the outer waters of [MoCl(OH)₃(H₂O)₂], and for the forms and outer waters of [MoCl(OH)₃(H₂O)₂]⁻. DFT relaxed both results with the real element, and the second was taken if it was clearly lower or a new form.", "energies": "Final energies are single points by PySCF, in the def2-TZVPD basis with density fitting, in SMD's continuum of water at 25 °C, with SMD18's radii for Br and I and at least 2 Å for each metal. Elements past Kr have def2's scalar-relativistic core potentials, and there is no other relativity, no spin–orbit coupling and no counterpoise correction. The second continuum is C-PCM, with 1.2 times the van der Waals radii (1.32 Å for H, and at least 2.4 Å for metals) and no surface tensions. The values in a vacuum are on the same structures. There most ions with two or more negative charges don't bind their last electrons, which only the basis holds in. Open shells are unrestricted. Several fillings of the centre's open shell were tried where its levels lie close.", "water": "With outer waters, a water molecule's chemical potential is the step from (H₂O)₁₂ to (H₂O)₁₃, by the means of about 16 searches of each. Without them, it's that of one molecule in the continuum, at 55.34 mol/L.", "protons": "With outer waters, the proton's chemical potential is calculated, as the step from (H₂O)₁₂ to H⁺(H₂O)₁₂. Without them it isn't calculated: its hydration free energy is −1112.5 kJ/mol, which Tissandier and colleagues derived from measurements (as given by Kelly, Cramer and Truhlar, J. Phys. Chem. B 111, 408).", "electrons": "The electron is at the standard hydrogen electrode, with H₂ gas at 1 bar calculated in the same method.", "properties": "Charges, spins and Wiberg's bond orders are of ωB97M-V's orbitals in SMD, in intrinsic atomic orbitals that are built on the free atoms' Hartree–Fock orbitals. The frontier levels are that calculation's too, where the lowest empty one is often a diffuse state, and the dipole is about the centre of mass.", "tests": "Of 464 species that were searched again with twice the starts, 13 came out over 14 kJ/mol lower with outer waters, which is 2.5 powers of ten in a constant, and 13 as much higher. The largest fall was 25 kJ/mol. Of 925 searches of outer waters on ions that had several, 1 ended over 25 kJ/mol above their middle one, or the lower of two. Such a stray is left out, but wouldn't be noticed in a complex with a ligand, which nearly always has only one. In 189 reactions with no outer waters, ωB97M-V/def2-QZVPPD was 2.9 kJ/mol from the main method on average (4.2% of their free energies' mean size). In 189 reactions with no outer waters, ωB97M-V by Psi4 was 0.9 kJ/mol from the main method on average (1.3% of their free energies' mean size).", "runs": "The runs below include those on rival forms, whose warnings needn't apply to the forms that are used."}, "doubts": ["Some of these results are doubtful; see the notes after them."], "results": [{"model": "with 12 outer waters", "equation": "[MoCl(OH)₃(H₂O)₂] + e⁻ ⇌ [MoCl(OH)₃(H₂O)₂]⁻", "known_error": "Against 76 potentials that were measured, or follow from measured constants, ωB97M-V's values with 12 outer waters were 0.20 V off on average (34% of their mean size), with a mean error of +0.12. The other methods' average misses were: PBE0-D3(BJ) 0.19, r²SCAN-D4 0.31, CCSD(T) 0.08 (on 12). Between like-charged cases that differ only in the ion or the ligand, the 104 changes were off by 35% of their measured mean size, and 96% of the 83 of 0.2 V or more had the right sign. Within one oxidation state, the 46 changes were off by 14% of their measured mean size, and 100% of the 35 of 0.2 V or more had the right sign. The check of ωB97M-V, whose marks were 0.3 V, 50% and 85%, was passed. For the 5 with this case's charges, the mean error was +0.05, with a standard deviation of 0.33. For the 6 with this ligand, the mean error was +0.02, with a standard deviation of 0.19. Too few have this ion to give an error for those.", "scatter": "Independent searches of one solute's outer waters scatter by about 6 kJ/mol, which here is a standard deviation of about 0.08 in the value.", "standard potential against the hydrogen electrode, in V": {"ωB97M-V": -0.41, "PBE0-D3(BJ)": -0.4, "r²SCAN-D4": -0.63}, "agreement": "The 3 methods agree in sign, and span 0.23, or 56% of ωB97M-V's value. They share the structures and the model of the water, whose errors aren't in that spread."}, {"model": "with no outer waters", "equation": "[MoCl(OH)₃(H₂O)₂] + e⁻ ⇌ [MoCl(OH)₃(H₂O)₂]⁻", "known_error": "Against 76 potentials that were measured, or follow from measured constants, ωB97M-V's values with no outer waters were 0.47 V off on average (83% of their mean size), with a mean error of +0.43. The other methods' average misses were: PBE0-D3(BJ) 0.36, r²SCAN-D4 0.27, LC-ωPBE-D3(BJ) 0.44, CCSD(T) 0.29 (on 12). Between like-charged cases that differ only in the ion or the ligand, the 104 changes were off by 29% of their measured mean size, and 99% of the 83 of 0.2 V or more had the right sign. Within one oxidation state, the 46 changes were off by 18% of their measured mean size, and 100% of the 35 of 0.2 V or more had the right sign. The check of ωB97M-V, whose marks were 0.3 V, 50% and 85%, was missed. For the 5 with this case's charges, the mean error was +0.32, with a standard deviation of 0.23. For the 6 with this ligand, the mean error was +0.51, with a standard deviation of 0.38. Too few have this ion to give an error for those.", "standard potential against the hydrogen electrode, in V": {"ωB97M-V": -0.74, "PBE0-D3(BJ)": -1.02, "r²SCAN-D4": -1.22, "LC-ωPBE-D3(BJ)": -0.87}, "agreement": "The 4 methods agree in sign, and span 0.48, or 65% of ωB97M-V's value. They share the structures and the model of the water, whose errors aren't in that spread.", "in_another_continuum": {"ωB97M-V in C-PCM": -0.85}}], "free_energy's_parts_kJ_per_mol, with H₂ as the reductant": {"ωB97M-V energy in a vacuum": 1479.8, "ωB97M-V SMD solvation": -264.9, "the protons' cited hydration": -1112.5, "B3LYP-D4 nuclear motion, with spin and symmetry": -31.3, "total with no outer waters": 71.0, "ωB97M-V change to the model with outer waters": -31.4, "total with 12 outer waters": 39.7}, "species": [{"species": "[MoCl(OH)₃(H₂O)₂]", "spin": "triplet", "spins_tried": ["triplet", "singlet"], "ωB97M-V_⟨S²⟩": 2.01, "coordination_number": 6, "shape": "distorted octahedral", "opposite_each_other": ["Cl and H₂O", "H₂O and OH", "OH and OH"], "bonds_to_the_centre": [{"donor": "Cl", "B3LYP-D4_lengths_Å": [2.407], "ωB97M-V_bond_orders": [0.62]}, {"donor": "OH", "B3LYP-D4_lengths_Å": [1.913, 1.954, 1.954], "ωB97M-V_bond_orders": [0.87, 0.75, 0.75]}, {"donor": "H₂O", "B3LYP-D4_lengths_Å": [2.206, 2.316], "ωB97M-V_bond_orders": [0.28, 0.22]}], "ωB97M-V_charges_e": {"Mo": 1.61, "Cl": -0.57, "OH, on average": -0.45, "H₂O, on average": 0.16}, "ωB97M-V_spin_on_the_centre": 1.89, "most_positive_proton": {"on": "O", "ωB97M-V_charge_e": 0.443, "B3LYP-D4_bond_length_Å": 0.973}, "ωB97M-V_levels_eV": {"highest filled": -8.62, "lowest empty": 0.373}, "ωB97M-V_dipole_D": 10.26, "ωB97M-V_SMD_solvation_energy_kJ_per_mol": -138.4, "B3LYP-D4_zero_point_energy_kJ_per_mol": 235.8, "symmetry_number": 1, "searched": {"relaxations by the learned potential": 264, "constitutions ranked by DFT": 13, "forms that DFT began to relax": 14}, "other_forms": [{"form": "[MoCl(OH)₃(H₂O)]", "spin": "triplet", "shape": "trigonal bipyramidal", "donors": {"Cl": 1, "OH": 3, "H₂O": 1}, "free_energy_above_it_with_no_outer_waters_kJ_per_mol": {"ωB97M-V": -0.6, "PBE0-D3(BJ)": -6.1, "r²SCAN-D4": -0.2, "LC-ωPBE-D3(BJ)": -2.6}}, {"form": "[MoOCl(OH)(H₂O)₃]", "spin": "singlet", "shape": "octahedral", "donors": {"Cl": 1, "O": 1, "H₂O": 3, "OH": 1}, "free_energy_above_it_with_no_outer_waters_kJ_per_mol": {"ωB97M-V": 17.9, "PBE0-D3(BJ)": 38.0, "r²SCAN-D4": 51.6, "LC-ωPBE-D3(BJ)": 38.2}}], "B3LYP-D4_harmonic_wavenumbers_cm⁻¹": "107 112 126 132 157 164 174 186 204 220 235 274 303 321 350 360 399 407 472 546 579 591 635 665 721 729 770 1558 1580 3722 3741 3742 3760 3763 3795 3824", "B3LYP-D4_atoms_Å": "Mo 0.000 0.000 0.000; Cl 0.123 1.918 1.449; O -1.851 0.300 -0.376; O 0.880 0.912 -1.488; O 2.239 -0.464 0.373; O -0.125 -1.755 -1.331; O -0.071 -1.274 1.480; H -2.266 1.071 0.048; H 1.292 1.773 -1.310; H 2.794 -0.415 -0.423; H 2.417 -1.329 0.778; H 0.411 -1.701 -2.141; H 0.092 -2.611 -0.922; H 0.117 -0.939 2.372", "forms_compared_with_outer_waters": {"about": "Each is from its own search, and as DFT left it. Their free energies are by ωB97M-V and the learned potential's vibrations, and are unsure by about 10 kJ/mol. ", "forms": [{"form": "[MoCl(OH)₃(H₂O)₂]", "spin": "triplet", "shape": "octahedral", "donors": {"Cl": 1, "OH": 3, "H₂O": 2}, "free_energy_kJ_per_mol": 0}, {"form": "[MoCl(OH)₃(H₂O)]", "spin": "triplet", "shape": "trigonal bipyramidal", "donors": {"Cl": 1, "OH": 3, "H₂O": 1}, "free_energy_kJ_per_mol": 16}]}, "its_clusters_with_outer_waters": [{"hydrogen_bonds_given_to_the_outer_waters": 5, "hydrogen_bonds_taken_from_them": 5, "ωB97M-V_charge_on_them_e": 0.07, "B3LYP-D4_bonds_to_the_centre_Å": {"Cl": [2.42], "OH": [1.927, 1.963, 1.975], "H₂O": [2.136, 2.265]}, "ωB97M-V_chemical_potential_less_that_with_no_outer_waters_kJ_per_mol": -8.7}], "the_first_cluster's_B3LYP-D4_atoms_Å": "Mo 0.000 0.000 0.000; Cl -0.365 1.980 1.342; O -1.802 0.081 -0.676; O 0.934 0.988 -1.432; O 2.143 -0.224 0.699; O 0.367 -1.751 -1.167; O -0.271 -1.140 1.575; H -2.352 0.825 -0.379; H 1.260 1.904 -1.248; H 2.739 -0.298 -0.089; H 2.321 -1.044 1.248; H -0.103 -1.927 -2.034; H 0.708 -2.604 -0.783; H -0.315 -0.700 2.439; O 0.374 -3.703 -5.276; H -0.107 -4.538 -5.391; H 1.258 -3.970 -4.981; O -0.874 -2.016 -3.480; H -0.673 -1.087 -3.758; H -0.424 -2.610 -4.125; O -0.756 -3.759 1.707; H -1.588 -3.959 1.213; H -0.647 -2.772 1.648; O 2.132 3.420 -0.866; H 2.591 3.082 -0.058; H 2.839 3.561 -1.513; O -3.007 -4.178 0.179; H -2.971 -5.014 -0.308; H -2.989 -3.472 -0.520; O 2.735 -2.516 1.923; H 2.417 -3.102 1.203; H 2.183 -2.792 2.691; O -0.239 0.616 -3.865; H 0.220 0.790 -3.003; H 0.430 0.784 -4.545; O 3.376 -0.143 -1.741; H 3.344 -1.000 -2.192; H 2.478 0.253 -1.874; O -3.012 -2.171 -1.671; H -2.671 -1.352 -1.239; H -2.372 -2.293 -2.404; O 0.992 -3.518 3.886; H 1.327 -4.342 4.271; H 0.296 -3.796 3.253; O 1.290 -3.959 0.004; H 0.521 -4.077 0.628; H 1.388 -4.790 -0.483; O 3.235 2.277 1.399; H 4.195 2.150 1.345; H 2.856 1.379 1.273"}, {"species": "[MoCl(OH)₃(H₂O)₂]⁻", "spin": "quartet", "spins_tried": ["quartet"], "ωB97M-V_⟨S²⟩": 3.76, "coordination_number": 6, "shape": "octahedral", "opposite_each_other": ["Cl and OH", "H₂O and OH", "H₂O and OH"], "bonds_to_the_centre": [{"donor": "Cl", "B3LYP-D4_lengths_Å": [2.54], "ωB97M-V_bond_orders": [0.43]}, {"donor": "OH", "B3LYP-D4_lengths_Å": [2.056, 2.057, 2.064], "ωB97M-V_bond_orders": [0.59, 0.58, 0.54]}, {"donor": "H₂O", "B3LYP-D4_lengths_Å": [2.269, 2.276], "ωB97M-V_bond_orders": [0.24, 0.24]}], "ωB97M-V_charges_e": {"Mo": 1.34, "Cl": -0.71, "OH, on average": -0.64, "H₂O, on average": 0.14}, "ωB97M-V_spin_on_the_centre": 2.79, "most_positive_proton": {"on": "O", "ωB97M-V_charge_e": 0.433, "B3LYP-D4_bond_length_Å": 0.972}, "ωB97M-V_levels_eV": {"highest filled": -7.079, "lowest empty": 0.626}, "ωB97M-V_dipole_D": 15.21, "ωB97M-V_SMD_solvation_energy_kJ_per_mol": -403.3, "B3LYP-D4_zero_point_energy_kJ_per_mol": 227.4, "symmetry_number": 1, "searched": {"relaxations by the learned potential": 264, "constitutions ranked by DFT": 8, "forms that DFT began to relax": 14}, "B3LYP-D4_harmonic_wavenumbers_cm⁻¹": "116i 87 105 112 124 133 144 152 163 170 171 184 194 197 236 303 312 408 425 461 470 513 557 586 675 707 719 1570 1576 3737 3739 3780 3782 3790 3811 3814", "B3LYP-D4_atoms_Å": "Mo 0.000 0.000 0.000; Cl 0.620 -2.117 1.259; O 1.961 0.584 -0.197; O 0.007 -0.839 -1.878; O -0.726 1.795 -0.714; O -0.060 0.990 2.049; O -2.156 -0.659 0.249; H -0.851 1.784 -1.674; H 2.029 1.437 -0.652; H -0.845 -1.244 -2.096; H -0.126 0.369 2.793; H -2.801 0.064 0.325; H -2.340 -1.254 0.995; H -0.774 1.636 2.183", "its_clusters_with_outer_waters": [{"hydrogen_bonds_given_to_the_outer_waters": 5, "hydrogen_bonds_taken_from_them": 8, "ωB97M-V_charge_on_them_e": -0.39, "B3LYP-D4_bonds_to_the_centre_Å": {"Cl": [2.555], "OH": [2.078, 2.086, 2.09], "H₂O": [2.204, 2.206]}, "ωB97M-V_chemical_potential_less_that_with_no_outer_waters_kJ_per_mol": -47.1}], "the_first_cluster's_B3LYP-D4_atoms_Å": "Mo 0.000 0.000 0.000; Cl 0.450 -2.515 0.025; O 1.888 0.393 -0.774; O -0.812 -0.047 -1.921; O -0.433 2.037 0.170; O 0.834 0.102 2.037; O -2.049 -0.330 0.746; H -0.610 2.420 -0.708; H 2.583 0.322 -0.102; H -1.771 -0.183 -1.876; H 0.800 -0.730 2.571; H -2.366 0.345 1.386; H -2.346 -1.241 1.012; H 0.547 0.846 2.636; O 2.217 2.583 -2.294; H 2.626 2.194 -3.097; H 2.115 1.801 -1.682; O 0.003 -1.793 -3.656; H -0.216 -1.440 -4.531; H -0.327 -1.095 -2.993; O 3.303 1.112 -4.466; H 2.718 1.138 -5.238; H 3.047 0.285 -3.976; O 0.782 -2.376 3.170; H -0.056 -2.585 3.614; H 0.667 -2.708 2.254; O -0.530 2.511 -2.813; H 0.442 2.633 -2.701; H -0.664 1.557 -2.574; O -2.260 2.070 2.054; H -1.634 2.203 1.275; H -2.975 2.714 1.946; O 2.615 -1.025 -2.930; H 2.361 -0.528 -2.100; H 1.760 -1.380 -3.259; O 0.096 2.210 3.548; H 0.579 2.825 2.946; H -0.830 2.254 3.223; O 1.337 3.520 1.456; H 1.124 4.450 1.289; H 0.685 2.994 0.898; O -2.560 -2.932 1.070; H -3.014 -3.084 0.203; H -1.617 -3.088 0.862; O -3.669 -3.202 -1.421; H -4.342 -3.893 -1.515; H -2.935 -3.474 -2.030; O -1.583 -3.935 -3.042; H -1.007 -3.171 -3.304; H -1.883 -4.323 -3.877"}], "notes_on_the_results": {"doubts": ["[MoCl(OH)₃(H₂O)₂]⁻: It has an imaginary wavenumber of 116i cm⁻¹, which was counted as real, so it may not be a minimum."]}, "run_times": ["a search by a learned potential (OrbMol-v2, with a cheap continuum), with single points and forces by B3LYP-D4 in C-PCM water in PySCF, 3 runs (14 to 17 atoms): 147 to 226 s each on 8 vCPUs (AMD EPYC).", "relaxation of the likeliest forms by B3LYP-D4 in C-PCM water, in PySCF, 5 runs (14 atoms): 103 to 502 s each on 8 vCPUs (AMD EPYC, Intel Xeon).", "a search by a learned potential (OrbMol-v2, with a cheap continuum), with single points by B3LYP-D4 in C-PCM water in PySCF (3 atoms): 18 s on 8 vCPUs (AMD EPYC).", "relaxation of the likeliest forms by B3LYP-D4 in C-PCM water, in PySCF (3 atoms): 17 s on 4 vCPUs (AMD EPYC).", "vibrations by B3LYP-D4 in C-PCM water, in PySCF, 2 runs (2 to 3 atoms): 5 to 7 s each on 4 vCPUs (AMD EPYC).", "def2-TZVPD single points in PySCF, in four functionals in SMD water, and in ωB97M-V also in C-PCM and a vacuum, 13 runs (2 to 14 atoms): 5 to 357 s each on 4 vCPUs (AMD EPYC).", "vibrations by B3LYP-D4 in C-PCM water, in PySCF, 4 runs (11 to 14 atoms): 138 to 197 s each on 16 vCPUs (AMD EPYC).", "a search of outer waters by a learned potential (OrbMol-v2, with a cheap continuum), 3 runs (47 to 50 atoms): 569 to 718 s each on 32 vCPUs (AMD EPYC, Intel Xeon).", "relaxation with outer waters by B3LYP-D4 in C-PCM water, in PySCF, 6 runs (47 to 50 atoms): 583 to 3,608 s each on 16 vCPUs (AMD EPYC, Intel Xeon).", "a search of outer waters by a learned potential (OrbMol-v2, with a cheap continuum), with a closed-shell stand-in for the centre, 3 runs (47 to 50 atoms): 633 to 999 s each on 32 vCPUs (AMD EPYC, Intel Xeon).", "def2-TZVPD single points in PySCF, in three functionals in SMD water, 3 runs (47 to 50 atoms): 953 to 1,581 s each on 16 vCPUs (AMD EPYC, Intel Xeon).", "vibrations with outer waters by B3LYP-D4 in C-PCM water, in PySCF, 6 runs (50 atoms): 1,295 to 1,774 s each on 32 vCPUs (AMD EPYC).", "a search by a learned potential (OrbMol-v2, with a cheap continuum and a closed-shell stand-in for the centre), with single points and forces by B3LYP-D4 in C-PCM water in PySCF (14 atoms): 217 s on 8 vCPUs (AMD EPYC).", "relaxation by B3LYP-D4 in C-PCM water, in PySCF (2 atoms): 17 s on 4 vCPUs (AMD EPYC)."]}